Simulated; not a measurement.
{"reaction": "ZnH(OMe) → Zn(OMe) + H", "what": "Loss of H from hydrido(methoxo)zinc as a radical, in the gas", "ligands": {"OMe": "methoxo"}, "about": "Each species is calculated as one uncharged molecule in vacuum, in its lowest form found, whatever its form in a real solid, liquid or vapour. Molecules are chosen to fill series, and some have never been made.", "series": ["Loss of X from Zn(OMe)X as a radical, in the gas", "Loss of H from ZnHZ as a radical, in the gas"], "method": {"program": "The DFT code, in Gaussian basis sets, with all electrons and scalar relativity (X2C).", "structures": "Shapes, conformers and spins were searched with the learned potential OrbMol-v2. The lowest few of each spin were then relaxed in PBE0-D3(BJ), which also gave the harmonic vibrations. That used x2c-TZVPPall on C and H, and the energies' basis on other atoms.", "energies": "Single points on those structures, each with a search for lower electronic states, in x2c-TZVPPall (quadruple zeta from K on) with added diffuse functions, and with no counterpoise correction. Open shells are unrestricted, and so is a singlet where that lowers it. Each species has the spin that is lowest in ωB97M-V, which is the main method. ωB97M(2) is a double hybrid.", "CCSD(T)": "On restricted Hartree–Fock orbitals, in x2c-TZVPPall, plus MP2's change on going to x2c-QZVPPall with added diffuse functions. Hf to Hg instead have cc-pwCVTZ-PP and cc-pwCVQZ-PP, with core potentials. The valence is correlated, with any shells just under it, and the rest is frozen. It isn't extrapolated to a complete basis.", "thermal_terms": "An ideal gas at 1 bar, of rigid rotors with PBE0-D3(BJ)'s unscaled harmonic vibrations. The entropy of modes under about 100 cm⁻¹ is damped by Grimme's formula. Only one conformer counts, so entropies and free energies of floppy molecules are rough. All the methods share these terms, and the spin–orbit shift.", "charges_and_bond_orders": "Intrinsic charges and spin populations come from the DFT code's own form of intrinsic atomic orbitals, and bond orders are Wiberg–Mayer indices in similar orbitals.", "spin_orbit_coupling": "Only degenerate radicals' first-order lowering is counted, from their PBE0 orbitals, or for a free atom from the DFT code's built-in PBE atom."}, "check_against_measurements": "On 36 measured main-group bond enthalpies (nearly all to H, halogens or alkyls, and none of them to Ga or In), ωB97M-V is off by a mean of 10 kJ/mol (3.1%), and passes the marks that were set beforehand. Its changes between like molecules are 18% off, and 40 of the 40 clear ones have the right sign. The other methods' mean errors are PBE0-D3(BJ) 4.7% on 39, r²SCAN-D4 5.4% on 39, ωB97M(2) 3.3%, CCSD(T) 3.3% on 38. Cases that the two ωB97M functionals were probably fitted to don't count for those.", "check_of_the_search": "Of 139 random reactions that were searched again, with 2.5 times the effort and other random starts, 0 of 263 species and 2 of 32 saddles came out over 4 kJ/mol lower. The largest fall in a barrier was 41 kJ/mol (13%). The reaction enthalpies moved by a mean of 0.1 kJ/mol (0.04%). That leaves out 1 whose repeat hadn't ended.", "products_less_reactants": {"enthalpy_at_298_K_kJ_per_mol": {"ωB97M-V": 342.2, "PBE0-D3(BJ)": 323.3, "r²SCAN-D4": 330.4, "ωB97M(2)": 340.1, "CCSD(T)": 346.5}, "agreement": "The 5 values agree on its sign. They span 23 kJ/mol, or 7% of ωB97M-V's.", "its_parts_kJ_per_mol": {"ωB97M-V electronic energy": 356.3, "spin–orbit shift": 0.0, "PBE0-D3(BJ) zero-point energy": -19.1, "heating to 298 K": 5.0}, "PBE0-D3(BJ)_entropy_at_298_K_J_per_mol_K": 114, "ωB97M-V_Gibbs_energy_at_1_bar_kJ_per_mol": {"298 K": 308, "500 K": 284, "700 K": 260}, "D3(BJ)_dispersion's_part_of_PBE0's_value_kJ_per_mol": 0.8}, "the_broken_bond_in_PBE0-D3(BJ)": {"ligand": "H", "distances_Å": {"Zn–H": 1.495}, "bond_order": 0.68, "relaxed_force_constant_N_per_m": 244, "ligand's_intrinsic_charge_e": -0.44, "ligand's_Bader_charge_e": -0.3, "electronic_energy_to_part_the_unrelaxed_fragments_kJ_per_mol": 340, "their_relaxation_afterwards_kJ_per_mol": {"the rest": -3, "the ligand": 0}}, "ceilings_on_the_rate": {"method": "A rough ceiling, as no path was searched: the equilibrium constant, times the rate at which the two products would rejoin if every collision of hard spheres 5 Å across did so, and at most kT/h. A barrier to rejoining, a change of spin or the need to line up makes the real rate lower, perhaps by powers of ten. It's the forward rate alone, in the high-pressure limit, so a small molecule at a reactor's pressure can be far slower, and a surface far faster. The rates aren't checked against measurements, and an error of 10 kJ/mol changes one 8-fold at 300 °C. The methods share their entropies, whose error can be tenfold too, and isn't in the spread.", "200 °C": {"log10_of_the_rate_per_s": {"ωB97M-V": -21.2, "PBE0-D3(BJ)": -19.1, "r²SCAN-D4": -19.9, "ωB97M(2)": -20.9, "CCSD(T)": -21.6}, "spread_across_methods_in_powers_of_ten": 2.6, "in_ωB97M-V": {"set_by": "the products' parting", "ΔH_kJ_per_mol": 344, "log10_of_the_prefactor_of_exp(−ΔH/RT)_per_s": 16.8}}, "300 °C": {"log10_of_the_rate_per_s": {"ωB97M-V": -14.6, "PBE0-D3(BJ)": -12.8, "r²SCAN-D4": -13.5, "ωB97M(2)": -14.4, "CCSD(T)": -15.0}, "spread_across_methods_in_powers_of_ten": 2.1, "in_ωB97M-V": {"set_by": "the products' parting", "ΔH_kJ_per_mol": 344, "log10_of_the_prefactor_of_exp(−ΔH/RT)_per_s": 16.8}}, "400 °C": {"log10_of_the_rate_per_s": {"ωB97M-V": -9.9, "PBE0-D3(BJ)": -8.4, "r²SCAN-D4": -9.0, "ωB97M(2)": -9.8, "CCSD(T)": -10.3}, "spread_across_methods_in_powers_of_ten": 1.8, "in_ωB97M-V": {"set_by": "the products' parting", "ΔH_kJ_per_mol": 345, "log10_of_the_prefactor_of_exp(−ΔH/RT)_per_s": 16.8}}}, "species": [{"species": "ZnH(OMe)", "name": "hydrido(methoxo)zinc", "formula": "CH4OZn", "spin": "singlet", "starts_relaxed": {"by the learned potential": 32, "by DFT, until clearly higher": 3}, "in_PBE0-D3(BJ)": {"bonds_to_the_centre": [{"ligand": "H", "count": 1, "distances_Å": {"Zn–H": 1.495}, "bond_order": 0.68, "relaxed_force_constant_N_per_m": 244, "ligand's_intrinsic_charge_e": -0.44}, {"ligand": "OMe", "count": 1, "distances_Å": {"Zn–O": 1.759}, "bond_order": 0.38, "relaxed_force_constant_N_per_m": 352, "ligand's_intrinsic_charge_e": -0.76}], "angles_degrees": {"H–Zn–O": [175]}, "centre's_charge_e": {"intrinsic": 1.2, "Bader": 0.94}, "dipole_moment_D": 1.13, "highest_filled_level_eV": -7.35, "orbital_gap_eV": 6.81, "zero_point_energy_kJ_per_mol": 125.3, "entropy_at_298_K_J_per_mol_K": 296, "strongest_harmonic_infrared_bands_[cm⁻¹,km/mol]": [[489, 71], [503, 73], [1149, 205], [2044, 88], [2980, 118]], "atoms_Å": "Zn 0.000 0.000 0.000; H 1.025 -0.947 -0.536; C -1.463 1.716 1.744; O -1.270 1.111 0.498; H -1.622 0.987 2.549; H -0.622 2.358 2.038; H -2.355 2.349 1.696"}}, {"species": "Zn(OMe)", "name": "methoxozinc", "formula": "CH3OZn", "spin": "doublet", "⟨S²⟩_in_ωB97M-V": 0.755, "starts_relaxed": {"by the learned potential": 24, "by DFT, until clearly higher": 3}, "in_PBE0-D3(BJ)": {"bonds_to_the_centre": [{"ligand": "OMe", "count": 1, "distances_Å": {"Zn–O": 1.819}, "bond_order": 0.49, "relaxed_force_constant_N_per_m": 238, "ligand's_intrinsic_charge_e": -0.75}], "centre's_charge_e": {"intrinsic": 0.75, "Bader": 0.59}, "centre's_intrinsic_spin_population": 0.74, "dipole_moment_D": 1.52, "highest_filled_level_eV": -6.2, "orbital_gap_eV": 3.07, "zero_point_energy_kJ_per_mol": 106.2, "entropy_at_298_K_J_per_mol_K": 296, "strongest_harmonic_infrared_bands_[cm⁻¹,km/mol]": [[509, 25], [1108, 138], [2978, 115], [3029, 61], [3052, 28]], "atoms_Å": "Zn 0.000 0.000 0.000; C -0.563 2.528 -1.188; O -0.834 1.156 -1.129; H -1.210 2.971 -1.954; H -0.772 3.049 -0.245; H 0.475 2.749 -1.472"}}, {"species": "H", "name": "hydrogen atom", "formula": "H", "smiles": "[H]", "spin": "doublet", "⟨S²⟩_in_ωB97M-V": 0.75}], "run_times": ["search over shapes, conformers and spins, with the learned potential OrbMol-v2, 2 runs (6 to 7 atoms): 15 to 37 s each on 4 vCPUs (AMD EPYC).", "PBE0-D3(BJ) relaxations and vibrations, in the DFT code, 3 runs (1 to 7 atoms): 4 to 137 s each on 4 vCPUs (AMD EPYC, Intel Xeon).", "single points in four functionals, with PBE0's charges and bond orders, in the DFT code, 3 runs (1 to 7 atoms): 7 to 52 s each on 4 vCPUs (AMD EPYC, Intel Xeon).", "CCSD(T) in a triple-zeta basis, and MP2 in a quadruple-zeta one, in the DFT code, 2 runs (6 to 7 atoms): 21 to 61 s each on 8 vCPUs (AMD EPYC).", "CCSD(T) in a triple-zeta basis, and MP2 in a quadruple-zeta one, in the DFT code (1 atoms): 2 s on 4 vCPUs (AMD EPYC).", "PBE0-D3(BJ) single points of the two unrelaxed fragments, in the DFT code (6 atoms): 4 s on 4 vCPUs (AMD EPYC)."]}